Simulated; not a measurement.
{"formula": "Ni2PtSb6", "space_group": "P-31m", "property": "Mössbauer parameters", "of": {"nucleus": "121Sb"}, "method": {"name": "r²SCAN", "program": "dft", "known_error": "In our tests its isomer shifts missed 16 measured ones by 0.5 mm/s on average, and its quadrupole couplings missed 83 measured ones of various elements, three of them Sb's, by 10% in the median."}, "notes": ["The parameters are for atoms at rest. Velocities are for the γ ray of 37.13 keV. The coupling is eQVzz, for the ground level's tabulated quadrupole moment Q of −543 mb (Stone, IAEA, INDC(NDS)-0833, 2021).", "The isomer shift is against InSb, from the density at the nucleus by a straight line that is fitted to the measured shifts of 16 sites. In our tests that line put InSb itself at +0.47 mm/s, and not at zero. How well it ranks similar crystals hasn't been tested.", "Spin–orbit coupling is left out, which can move the gradients at and beside Pt and Sb. In our tests it moved some heavy elements' by next to nothing, and Bi's in Bi₂Se₃ by over half."], "values": {"sites": {"Sb": {"isomer_shift_mm_per_s": -0.9, "quadrupole_coupling_mm_per_s": -5.56, "Vzz_1e21_V_per_m2": 12.7, "asymmetry": 0.6, "Vzz_axis": "at 73° to its shortest bond (to Ni)"}}}, "structure": {"cell": {"a": 6.673, "c": 5.148}, "sites": [["Ni", "2c", "1/3", "2/3", 0], ["Pt", "1b", 0, 0, 0.5], ["Sb", "6k", 0.3617, 0, 0.2635]], "relaxed_in": "r²SCAN", "starting_structure": "a calculated one from the Alexandria database"}, "ground_state": {"method": "r²SCAN", "program": "dft", "energy_above_hull_meV_per_atom": 40, "magnetic_order": "none"}, "notes_on_the_results": {"notes": ["By Löwdin's projections, Sb's valence shell holds 1.75 s and 3.32 p electrons, of which the p orbital along the axis of Vzz holds 1.03 electrons, and the two across it 1.14 each on average. These counts move charge from anions to cations, so they compare only between sites with like neighbours, and to about 0.03 electron. In our tests an imbalance of under 0.2 electron followed the gradient poorly. In a few test crystals an s electron was worth about −19 mm/s of shift, and a p electron +1."]}, "run_times": {"this_property": ["r²SCAN single point with electric field gradients, 2 runs (9 atoms): 14 s (1,300 k-points) and 25 s (2,304 k-points) on 16 vCPUs (AMD EPYC).", "r²SCAN single point (9 atoms, 640 k-points): 36 s on 4 vCPUs (AMD EPYC).", "Together these used 13 vCPU-minutes."]}}